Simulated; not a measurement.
{"formula": "Pb5Zr3Ti2O15", "space_group": "Cmm2", "property": "Seebeck coefficient against doping and temperature", "of": {"carriers": "electrons"}, "method": {"name": "Boltzmann equation at a constant relaxation time, on r²SCAN's bands with spin–orbit coupling", "program": "The DFT code and BoltzTraP2 26.3.1", "known_error": "In our only tests with gaps over 1 eV in r²SCAN, on three oxides and TiCoSb, whose gaps reach 2.2 eV, it fell short of all 14 measured coefficients, typically by a third. Our checks add no k-points between the lines that a note describes, so a value can occasionally be off by several times what they show, above all where many bands cross near an edge, as in a supercell."}, "notes": ["Each mass is that of one parabolic band with as many electrons and the same conductivity or Seebeck coefficient.", "The values without an axis are for grains of all orientations side by side.", "While one sign of carrier conducts, the coefficient depends on how the relaxation time changes with energy, and not on its length. The second set of values has scattering in proportion to the density of states, which in doped crystals missed measurements by more, nearly always falling short, and sometimes had the wrong sign.", "The highest power factor is sought among the dopings of 10¹⁷ to 10²¹ per cm³ that give the coefficient the carriers' own sign, and leave the Fermi level within 0.5 eV of the gap.", "Doping only moves the Fermi level in the static crystal's bands, which is crude at 10²¹ per cm³. Phonon drag and polarons are left out, and whether the crystal can be so doped or so heated isn't calculated.", "The remaining notes are on the crystal's structure and ground state.", "The gap in r²SCAN is typically 20 to 30% too narrow, by our tests."], "values": {"net_doping_per_cm3": [1e+18, 1e+19, 1e+20, 1e+21], "seebeck_coefficient_microvolt_per_K": {"300 K": [-577, -379, -187, -51], "600 K": [-656, -458, -262, -87], "900 K": [-697, -499, -302, -112]}, "seebeck_coefficient_with_scattering_by_density_of_states_microvolt_per_K": {"300 K": [-533, -337, -153, -37], "600 K": [-618, -420, -226, -78], "900 K": [-669, -471, -275, -103]}, "seebeck_coefficient_by_axis_microvolt_per_K": {"a": {"300 K": [-577, -380, -187, -53], "600 K": [-657, -459, -263, -88], "900 K": [-698, -499, -302, -111]}, "b": {"300 K": [-590, -392, -200, -48], "600 K": [-663, -465, -268, -81], "900 K": [-697, -498, -300, -103]}, "c": {"300 K": [-566, -369, -179, -45], "600 K": [-648, -450, -255, -91], "900 K": [-698, -500, -303, -127]}}, "conductivity_over_relaxation_time_1e18_per_ohm_m_s": {"300 K": [0.024, 0.24, 2.3, 19], "600 K": [0.021, 0.21, 2.1, 18], "900 K": [0.019, 0.19, 1.9, 16]}, "conductivity_over_relaxation_time_by_axis_1e18_per_ohm_m_s": {"a": {"300 K": [0.048, 0.48, 4.7, 38], "600 K": [0.043, 0.43, 4.2, 36], "900 K": [0.039, 0.39, 3.8, 33]}, "b": {"300 K": [0.0099, 0.099, 1.0, 9.1], "600 K": [0.0096, 0.096, 0.96, 8.3], "900 K": [0.0088, 0.088, 0.87, 7.5]}, "c": {"300 K": [0.014, 0.14, 1.3, 8.8], "600 K": [0.011, 0.11, 1.1, 8.6], "900 K": [0.01, 0.1, 0.98, 8.5]}}, "fermi_level_above_the_conduction_band_bottom_eV": {"300 K": [-0.11, -0.05, 0.02, 0.17], "600 K": [-0.27, -0.15, -0.03, 0.17], "900 K": [-0.46, -0.28, -0.09, 0.15]}, "conductivity_mass_in_electron_masses": {"300 K": [1.2, 1.2, 1.2, 1.5], "600 K": [1.3, 1.3, 1.4, 1.6], "900 K": [1.5, 1.5, 1.5, 1.7]}, "seebeck_mass_in_electron_masses": {"300 K": [1.9, 1.9, 1.9, 1.7], "600 K": [1.8, 1.8, 1.7, 1.5], "900 K": [1.6, 1.6, 1.6, 1.4]}, "highest_power_factor_over_relaxation_time_1e10_W_per_m_K2_s": {"300 K": 8.4, "600 K": 18, "900 K": 25}, "doping_at_that_power_factor_per_cm3": {"300 K": 2e+20, "600 K": 3e+20, "900 K": 5e+20}, "seebeck_coefficient_at_that_power_factor_microvolt_per_K": {"300 K": -152, "600 K": -164, "900 K": -174}, "gap_of_these_bands_eV": 2.52}, "structure": {"cell": {"a": 5.692, "b": 28.484, "c": 4.302}, "sites": [["Pb", "2a", 0, 0, 0], ["Pb", "4e", 0, 0.2032, 0.0131], ["Pb", "4e", 0, 0.3966, 0.0047], ["Zr", "2b", 0, 0.5, 0.5668], ["Zr", "4e", 0, 0.1037, 0.5698], ["Ti", "4e", 0, 0.2977, 0.5634], ["O", "2b", 0, 0.5, 0.1096], ["O", "4c", 0.25, 0.25, 0.6586], ["O", "4e", 0, 0.1043, 0.1116], ["O", "4e", 0, 0.2967, 0.1571], ["O", "8f", 0.2369, 0.3457, 0.6532], ["O", "8f", 0.2477, 0.0516, 0.6505]], "relaxed_in": "r²SCAN", "starting_structure": "a calculated one from the Alexandria database"}, "ground_state": {"method": "r²SCAN", "program": "dft", "energy_above_hull_meV_per_atom": 31, "magnetic_order": "none"}, "notes_on_the_results": {"notes": ["The bands have a gap of 2.52 eV, against a gap of 2.60 eV without spin–orbit coupling.", "The sums count the calculated bands' states within 1.2 eV of the band edges, with BoltzTraP2's limit on the Fermi function's argument (fd._FD_XMAX) set to 60. For the second set, our script finds the mean squared velocity at each energy in bins of 0.005 meV, on up to eight randomly shifted k-meshes.", "BoltzTraP2 interpolated the bands from 999 k-points that symmetry leaves distinct, and misses further points near the edges by about 2 meV. The crystal's lattice planes lie up to 14.2 Å apart, so each k-point near a band edge was put on a line of 16 across the zone, at right angles to those planes. As a check, the sums were repeated with lines of half as many, and with a Fourier series that is smoother from one line to the next, each time with other random shifts. That changes the given tables of Seebeck coefficients and conductivities by 3% or less, with a coefficient's size taken as at least 86 μV/K and at most 500."]}, "run_times": {"this_property": ["r²SCAN+SOC single point with band energies, 4 runs (25 atoms, 30 k-points): from 32 s (bands at 28 k-points) to 3.4 min (bands at 147 k-points) on 16 vCPUs, summing to 7.5 min.", "r²SCAN+SOC single point with band energies, 4 runs (25 atoms, 30 k-points): from 7.1 min (bands at 178 k-points) to 9.0 min (bands at 179 k-points) on 16 vCPUs (Intel Xeon), summing to 31 min.", "BoltzTraP2, band interpolation and Boltzmann transport, 3 runs (25 atoms, 36 bands): from 56 s (587 irreducible k-points) to 68 s (999 irreducible k-points) on 4 vCPUs, summing to 3.1 min.", "Together these used 10 vCPU-hours."]}}